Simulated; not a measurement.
{"formula": "ScCuGe", "space_group": "P-62m", "property": "vacancy", "of": {"defect": "Cu vacancy", "charge": 0}, "method": {"name": "r²SCAN supercell, relaxed in a fixed cell", "program": "dft", "known_error": "In 25 pure metals the vacancy's energy was 0.3 eV from the measured one on average and up to 1.1 eV off; no alloy or metallic compound was checked, and of magnetic compounds only two oxides, whose O vacancies were 0.3 and 0.9 eV too high."}, "notes": ["It is in a supercell of 54 atoms that repeats every 10.2 Å.", "In the compound the chemical potential of Cu is at most its element's, and wherever it is lower, the vacancy costs less by as much."], "values": {"formation_energy_with_its_atom_put_in_its_element_eV": 1.21, "the_same_with_no_atom_moved_eV": 1.27, "element_as": "fcc Cu (space group Fm-3m)", "change_of_net_moment_muB": 0.0}, "structure": {"cell": {"a": 6.498, "c": 3.962}, "sites": [["Sc", "3f", 0.4279, 0, 0], ["Cu", "3g", 0.7573, 0, 0.5], ["Ge", "1a", 0, 0, 0], ["Ge", "2d", "1/3", "2/3", 0.5]], "relaxed_in": "r²SCAN", "starting_structure": "a calculated one from the Materials Project"}, "ground_state": {"method": "r²SCAN", "program": "dft", "energy_above_hull_meV_per_atom": 0, "magnetic_order": "none"}, "notes_on_the_results": {"notes": ["Relaxing moves the nearest atoms: 4 Ge by 0.02 Å inwards on average; 2 Cu by under 0.01 Å; 2 Sc by 0.08 Å inwards.", "A learned potential (PET-OMat) gave DFT its first guess, and found no other low minimum by pushing the atoms around this vacancy."]}, "run_times": {"this_property": ["The learned potential PET-OMat, relaxations of a supercell with a vacancy (53 atoms, 1 defect position): 27 s on 16 vCPUs (AMD EPYC).", "r²SCAN relaxation in a fixed cell, 2 runs (3×3×3 k-mesh, 4 steps): 29 s (53 atoms) and 49 s (54 atoms) on 16 vCPUs.", "r²SCAN single point, 5 runs: from 21 s (53 atoms, 3×3×3 k-mesh) to 3.3 min (53 atoms, 175 k-points) on 16 vCPUs, summing to 6.5 min.", "r²SCAN single point (9 atoms, 162 k-points): 9 s on 4 vCPUs (Intel Xeon).", "Together these used 2.2 vCPU-hours.", "Its runs, timed or not, include those on the perfect crystal, but not any shared ones behind its element's energy."]}}